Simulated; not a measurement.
{"formula": "Mn2AlCr3Se8", "space_group": "R-3m", "property": "magnetic ground state among collinear orders", "method": {"name": "r²SCAN", "program": "dft", "known_error": "On insulators without a U in our tests, it told rightly whether a magnet has a net moment or is an antiferromagnet in 124 of 135, missed measured ordered moments by 0.4 μB on average, and gave an order to 9 of 22 that really have none. Its competing phases and elements may have used one too. Put on one zero, their energies agreed within 0.13 meV per atom in nine of ten, but about one magnetic run in fifty ended in another state."}, "notes": ["The moments are spins alone, and a site's is that within a sphere whose radius is about 0.4 of its atom's shortest bond.", "A label such as Se1 counts that element's sites, in the structure's order."], "caution": "Some of these results are doubtful; see the notes after them.", "structure": {"cell": {"a": 7.558, "c": 18.407}, "sites": [["Mn", "6c", 0, 0, 0.3757], ["Al", "3a", 0, 0, 0], ["Cr", "9d", 0.5, 0, 0.5], ["Se", "6c", 0, 0, 0.2395], ["Se", "18h", 0.1523, 0.8477, 0.0868]], "relaxed_in": "r²SCAN", "starting_structure": "a calculated one, made by putting other elements into a structure from the Materials Project or the Crystallography Open Database and relaxing it with the learned potential PET-OMat"}, "values": {"magnetic_order": "ferromagnetic", "kind_of_order_is_decided_in_this_method": true, "net_moment_μB_per_formula_unit": 19.0, "magnetisation_T": 0.73, "site_moments_μB": {"Mn": 4.24, "Al": 0.07, "Cr": 3.05, "Se1": -0.09, "Se2": -0.06}, "list_of_orders": [{"order": "parallel spins", "energy_meV_per_magnetic_atom": 0}, {"order": "spins opposed in none of the Cr–Cr pairs at 3.78 Å and 1/3 of the Cr–Mn pairs at 4.42 Å", "energy_meV_per_magnetic_atom": 3.9}, {"order": "spins opposed in none of the Cr–Cr pairs at 3.78 Å and half of the Cr–Mn pairs at 4.42 Å", "energy_meV_per_magnetic_atom": 12.7}, {"order": "Cr opposed to Mn (spins opposed in none of the Cr–Cr pairs at 3.78 Å and all of the Cr–Mn pairs at 4.42 Å)", "energy_meV_per_magnetic_atom": 39}]}, "ground_state": {"method": "r²SCAN", "program": "dft", "energy_above_hull_meV_per_atom": 7}, "notes_on_the_results": {"notes": ["By their coarse meshes of k-points, the list's energies can be several meV off.", "This is the lowest state found from 11 collinear starts. The list's distances and energies, per Mn or Cr atom, are from rougher runs with fewer k-points, on the structure relaxed from parallel spins. With the two compared states relaxed and with the full k-points, the best other state lies 2.7 meV per Mn or Cr atom higher. The gap depends on the magnetic order: on the k-points of the final runs in r²SCAN, an order with opposed spins at +2.7 meV per Mn or Cr atom has a gap about 0.4 eV wider than the given order's. The list leaves out further states, from +16.2 up.", "Without a U, the gap in r²SCAN of a compound with moments on an open d shell can be several times too narrow."]}}